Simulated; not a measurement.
{"formula": "EuCu", "space_group": "Pnma", "property": "surface energy and work function", "of": {"face": "(1 0 1)", "termination": "Eu, with Eu at 1.15 Å and Cu at 1.48 Å beneath it as cut"}, "method": {"name": "r²SCAN on a slab", "program": "dft", "known_error": "In our r²SCAN tests on four faces of Fe and Ni, work functions were 0.25 to 1.0 eV too low, and Fe's mean surface energy matched measurement; other magnets' are untested."}, "notes": ["The slab was started in the crystal's magnetic order, and no other was tried at the face.", "The surface stress is rough: in our test on one face of a metal, it went from 0.8 to 1.9 N/m with the mesh and the thickness.", "The moments are sizes, for each element's outermost atoms, however deep those lie. Each is within a sphere whose radius is about 0.4 of its atom's shortest bond, so a change in that bond at the face changes the value by that alone.", "The cut breaks 19.0 Eu–Cu (3.04 to 3.28 Å) and 19.0 Eu–Eu (3.81 Å) bonds per nm², for the two new faces together.", "The slab is bare and stoichiometric. A learned potential (PET-OMat) chose its cut and starting positions, from which r²SCAN relaxed it. A reconstruction may have been missed, and no other thickness was tried.", "The remaining notes are on the crystal's structure and ground state.", "r²SCAN puts Eu's filled 4f levels too high, which narrows the gap of a compound of divalent Eu or closes it, and its volume can be 5% too small.", "r²SCAN can choose the wrong magnetic order in a metal."], "values": {"surface_energy_J_per_m2": 0.72, "work_function_eV": 2.29, "tensile_surface_stress_averaged_over_directions_N_per_m": 0.8, "outer_atoms_move_out_from_slab_middle_A": {"Eu": -0.16}, "moment_within_spheres_of_topmost_atoms_μB": {"Eu": 6.94}, "their_moment_within_spheres_in_the_crystal_μB": {"Eu": 6.86}}, "structure": {"cell": {"a": 7.844, "b": 4.307, "c": 5.871}, "sites": [["Eu", "4c", 0.1783, 0.25, 0.1222], ["Cu", "4c", 0.0293, 0.25, 0.5995]], "relaxed_in": "r²SCAN", "starting_structure": "a calculated one from the Materials Project", "slab": {"atoms": 24, "thickness_A": 14.1, "surface_cell": {"a": 4.31, "b": 9.8, "gamma": 90.0}}}, "ground_state": {"method": "r²SCAN", "program": "dft", "energy_above_hull_meV_per_atom": 0, "magnetic_order": "ferromagnetic"}, "run_times": {"this_property": ["The learned potential PET-OMat, first guess at the structure, which DFT may not use (8 atoms): 7 s on 4 vCPUs (AMD EPYC).", "The learned potential PET-OMat, screening and relaxations of candidate slabs, 3 runs (at most 96 atoms): from 39 s (1 face) to 2.5 min (14 faces) on 16 vCPUs (AMD EPYC), summing to 3.8 min.", "r²SCAN relaxation in a fixed cell, 4 runs (spin-polarised, cell with vacuum, 4 steps): from 46 s (16 atoms, 45 k-points) to 1.8 min (24 atoms, 36 k-points) on 16 vCPUs (AMD EPYC), summing to 4.7 min.", "r²SCAN single point, 7 runs (spin-polarised): from 39 s (8 atoms, 1,092 k-points) to 2.0 min (24 atoms, 78 k-points, cell with vacuum) on 16 vCPUs, summing to 8.7 min.", "Together these used 4.6 vCPU-hours.", "These runs were for 4 cuts of its faces together."]}}